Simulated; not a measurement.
{"formula": "WMo2Te6", "space_group": "P-6m2", "property": "dielectric response", "method": {"name": "r²SCAN perturbation theory for the field, and r²SCAN+rVV10 finite displacements for the vibrations, at 0 K", "program": "dft", "known_error": "In our tests against measurements, in r²SCAN, electronic permittivities over 5, in transition metals' compounds, were typically 16% too high (12 crystals), and static ones under 20 in those compounds were 13% off (10, mostly measured at room temperature)."}, "notes": ["In our tests on crystals that have gaps under 1.5 eV and no Pb or Bi, the electronic permittivity was up to 40% off.", "The indices and the reflectance, at normal incidence, hold well below the gap and above the vibrations, and the polarisability is by Clausius and Mossotti's relation. A single permittivity is a mean over directions, and the single index and the reflectance follow from the mean electronic permittivity. The principal indices are listed lowest first, and the birefringence is their spread.", "Tensors have x along a and y in the plane of a and b, and a Born tensor is that of the atom at its site's listed position, with a row for each direction of the field. An element's sites are numbered in the structure's order.", "The listed frequencies are harmonic, at Γ and transverse, with each degenerate set given once. Stability away from Γ wasn't calculated.", "The values leave out spin–orbit coupling.", "The remaining notes are on the crystal's structure and ground state.", "Without spin–orbit coupling, a narrow gap in r²SCAN+rVV10 of a compound of Sb, Te, Hg or Tl can be too wide as well as too narrow.", "With spin–orbit coupling a gap in r²SCAN+rVV10 is usually too narrow, so it needn't be nearer the real one than the gap without."], "caution": "Some of these results are doubtful; see the notes after them.", "values": {"static_permittivity": 15.1, "electronic_permittivity": 14.1, "ionic_permittivity": 0.92, "refractive_index": 3.76, "principal_refractive_indices": [2.629, 4.213, 4.213], "birefringence": 1.585, "reflectance_below_the_gap": 0.336, "electronic_polarisability_Å3_per_formula_unit": 46.5, "static_permittivity_tensor": [[19.1, 0, 0], [0, 19.1, 0], [0, 0, 7.02]], "electronic_permittivity_tensor": [[17.8, 0, 0], [0, 17.8, 0], [0, 0, 6.91]], "born_charges_e": [{"site": "W", "mean": -2.02, "tensor": [[-2.53, 0, 0], [0, -2.53, 0], [0, 0, -1.0]]}, {"site": "Mo", "mean": -2.44, "tensor": [[-3.12, 0, 0], [0, -3.12, 0], [0, 0, -1.07]]}, {"site": "Te1", "mean": 1.22, "tensor": [[1.56, 0, 0], [0, 1.56, 0], [0, 0, 0.56]]}, {"site": "Te2", "mean": 1.22, "tensor": [[1.56, 0, 0], [0, 1.56, 0], [0, 0, 0.53]]}, {"site": "Te3", "mean": 1.0, "tensor": [[1.27, 0, 0], [0, 1.27, 0], [0, 0, 0.48]]}], "infrared_active_frequencies_cm-1": [19, 29, 119, 175, 199, 238, 246, 292], "permittivity_that_each_adds": [0.0, 0.0, 0.0, 0.0, 0.21, 0.67, 0.01, 0.03], "other_optical_frequencies_cm-1": [7, 27, 119, 124, 176, 182, 238, 293], "highest_polar_longitudinal_frequency_cm-1": 293}, "structure": {"cell": {"a": 3.539, "c": 22.032}, "sites": [["W", "1a", 0, 0, 0], ["Mo", "2h", "1/3", "2/3", 0.3223], ["Te", "2g", 0, 0, 0.2408], ["Te", "2g", 0, 0, 0.4037], ["Te", "2h", "1/3", "2/3", 0.0817]], "relaxed_in": "r²SCAN+rVV10", "starting_structure": "a calculated one from the Alexandria database"}, "ground_state": {"method": "r²SCAN+rVV10", "program": "dft", "energy_above_hull_meV_per_atom": 22, "magnetic_order": "none"}, "notes_on_the_results": {"notes": ["The least direct gap is only 1.01 eV in r²SCAN+rVV10, whose gaps are usually too narrow, so the electronic permittivity and the figures that grow with it may be too large. In our tests r²SCAN's ε∞ was 7% above measurement in GaAs, but 29% in Cu₂O, whose band edge has d states.", "Of the 0.92 that the ions add to the mean permittivity, 0.67 comes from the vibration at 238 cm⁻¹ (kinetic energy 73% Mo and 27% Te) and 0.21 from that at 199 cm⁻¹ (58% W and 42% Te). The polar vibrations' mean frequency, weighted by what each adds and taken over inverse squares, is 229 cm⁻¹. That leaves out those under 199 cm⁻¹, which together add under 0.01.", "The lowest optical vibration's kinetic energy is 73% Te and 27% Mo, and the highest one's 73% Mo and 27% Te.", "The lowest frequency is too near zero to tell whether the crystal would distort, since for such a vibration a real one under 20 cm⁻¹ can't be told from an imaginary one.", "In this method a strain lowers the structure's energy, so it is mechanically unstable, and these values are for it undistorted."]}, "run_times": {"this_property": ["r²SCAN+rVV10 finite-difference Γ-point phonons with their ground state (9 atoms, 162 k-points): 3.3 min on 16 vCPUs (Intel Xeon).", "r²SCAN DFPT permittivity and Born charges with their ground state (9 atoms, 162 k-points, 1,600-point k-mesh for the field's response in a reduced basis): 6.7 min on 16 vCPUs (Intel Xeon).", "Together these used 2.7 vCPU-hours."]}}